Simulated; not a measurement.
{"formula": "HgH2SeBr2", "space_group": "Cmc2_1", "property": "relaxed structure and formation energy", "method": {"name": "r²SCAN+rVV10", "program": "dft", "known_error": "On molecular and organic crystals with hydrogen in our tests, none with a Hubbard U, it put 14 formation energies 0.1 eV per atom below their measured enthalpies, and made volumes 5% too small, on average. Its competing phases and elements may have used any of our builds. Put on one zero, their energies agreed within 0.13 meV per atom in nine of ten, but about one magnetic run in fifty ended in another state."}, "notes": ["The values with spin–orbit coupling rest on a further run, with no atom moved. All the others leave it out.", "The hull is built from a list of measured and predicted phases of these elements, in the same method. Most of those were relaxed by a learned potential and then loosely by DFT, which in a few left the potential's cell as it was.", "The formation energy leaves out zero-point energy, which matters with so much hydrogen.", "Our list of phases has no other structure of this formula, so none was compared.", "The gap in r²SCAN+rVV10 is typically 20 to 30% too narrow, by our tests."], "caution": "Some of these results are doubtful; see the notes after them.", "structure": {"cell": {"a": 10.86, "b": 7.44, "c": 6.611}, "sites": [["Hg", "4a", 0, 0.1252, 0], ["H", "8b", 0.097, 0.3052, 0.398], ["Se", "4a", 0, 0.3892, 0.2708], ["Br", "8b", 0.1686, 0.1223, 0.6934]], "relaxed_in": "r²SCAN+rVV10", "before_relaxation": {"source": "a calculated one from the Alexandria database", "space_group": "Cmc2_1", "cell": {"a": 11.197, "b": 9.149, "c": 6.621}, "sites": [["Hg", "4a", 0, 0.1045, 0], ["H", "8b", 0.0938, 0.2594, 0.3985], ["Se", "4a", 0, 0.3289, 0.2671], ["Br", "8b", 0.1658, 0.1032, 0.6902]]}}, "values": {"formation_energy_eV_per_atom": -0.27, "energy_above_hull_meV_per_atom": 28, "cohesive_energy_eV_per_atom": 2.12, "band_gap_eV": 2.25, "gap_is_direct": false, "least_direct_gap_eV": 2.41, "density_g_per_cm3": 5.49, "volume_Å3_per_atom": 22.26, "magnetic_order": "none", "formation_energy_with_spin_orbit_eV_per_atom": -0.267, "band_gap_with_spin_orbit_eV": 2.2, "least_direct_gap_with_spin_orbit_eV": 2.3, "dimensions_of_bonding": 1, "is_polar": true, "nearest_neighbours_Å": {"H–Se": 1.49, "H–Br": 2.5, "Hg–Se": 2.66}, "neighbours": {"Hg": "1 Se at 2.66 Å and 4 Br (2 at 2.73 and 2 at 2.89 Å) [HgSeBr₄ square pyramid]", "H": "1 Se at 1.49 Å, facing 1 Br at 2.50 Å (Se–H···Br 153°)", "Se": "2 H at 1.49 Å (90° apart) and 1 Hg at 2.66 Å", "Br": "1 H at 2.50 Å (bonded to another atom) and 2 Hg at 2.73 and 2.89 Å (Hg–Br–Hg 85°)"}, "shortest_distances_of_other_pairs_Å": {"Hg–Hg": 3.79}, "lowest_mixture_of_other_formulas": [{"formula": "Hg3Se2Br2", "space_group": "C2/m", "share_of_atoms": 0.389, "formation_energy_eV_per_atom": -0.441, "structure_is_from": "the Materials Project"}, {"formula": "HBr", "space_group": "Cmc2_1", "share_of_atoms": 0.333, "formation_energy_eV_per_atom": -0.264, "structure_is_from": "the Materials Project"}, {"formula": "H3SeBr", "space_group": "R3m", "share_of_atoms": 0.278, "formation_energy_eV_per_atom": -0.138, "structure_is_from": "Alexandria"}], "energy_above_that_mixture_meV_per_atom": 28}, "notes_on_the_results": {"notes": ["DFT reaches this structure both by itself and after a learned potential has taken the relaxation's first steps. No distortion of lower symmetry was looked for, except any that an order of spins or orbitals brings, so the crystal may be unstable against one.", "The crystal's relaxation moved far from the starting structure.", "Through its 1 Se and 4 Br, Hg shares edges with 2 Hg.", "The strongest bonds, judged by their lengths, form chains, and the shortest contact between those is H–Br at 2.93 Å. Between atoms other than H it is Se–Br at 3.64 Å.", "The formation energy is relative to solid Hg, H₂ molecules, trigonal Se and solid Br₂.", "No moments survive from a start with parallel spins.", "The band gap is indirect, from the zone-boundary point k = (1, 0, 0) to Γ. The least direct gap lies at Γ. Here k is in the reciprocal axes of the conventional cell."]}, "run_times": {"relaxation_and_ground_state": ["The learned potential PET-MAD, first guess at the structure, which DFT may not use (12 atoms): 14 s on 4 vCPUs (Intel Xeon).", "r²SCAN+rVV10 single point, 3 runs (12 atoms): from 9 s (3×3×3 k-mesh) to 20 s (36 k-points, spin-polarised) on 4 vCPUs (Intel Xeon), summing to 47 s.", "r²SCAN+rVV10 relaxation, 4 runs (12 atoms): from 14 s (3×3×3 k-mesh, 2 steps) to 49 s (36 k-points, 11 steps) on 4 vCPUs (Intel Xeon), summing to 1.9 min.", "r²SCAN+rVV10 relaxation (12 atoms, 150 k-points, 2 steps): 10 s on 16 vCPUs (Intel Xeon).", "r²SCAN+rVV10 single point with band energies (12 atoms, 36 k-points, bands at 57 k-points): 11 s on 16 vCPUs (Intel Xeon).", "r²SCAN+rVV10 single point with band energies (12 atoms, 36 k-points, bands at 15 k-points): 16 s on 4 vCPUs (Intel Xeon).", "r²SCAN+rVV10+SOC single point with band energies (12 atoms, 3×3×3 k-mesh, bands at 11 k-points): 11 s on 16 vCPUs (Intel Xeon).", "Together these used 21 vCPU-minutes."]}}